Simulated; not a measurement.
{"formula": "BiNiPuO6", "space_group": "P-31c", "property": "magnetic ground state among collinear orders", "method": {"name": "r²SCAN+U (U = 2.4 eV on Ni and 1 eV on Pu)", "program": "dft", "known_error": "On oxides and halides with a U in our tests, it told rightly whether a magnet has a net moment or is an antiferromagnet in 158 of 184, missed measured ordered moments by 0.3 μB on average, and gave an order to 10 of 11 that really have none."}, "notes": ["The moments are spins alone, and a site's is that within a sphere whose radius is about 0.4 of its atom's shortest bond.", "The values with spin–orbit coupling rest on a further run, with no atom moved and the spins started along c. All the others leave it out. A small change in an actinide's spin doesn't show that the coupling matters little.", "The moments on plutonium are the spins alone, without the orbital moment, which opposes the spin and is usually as large or larger. The real moments on plutonium, and their order, may be quite different, or they may vanish.", "The ground state's two gaps alone don't show whether spin–orbit coupling has inverted the bands.", "In our tests on oxides, the gap in r²SCAN with a U missed measured ones by 0.5 eV on average, and was about as often too wide as too narrow.", "With spin–orbit coupling a gap in r²SCAN+U is usually too narrow, unless the bands are inverted, so it needn't be nearer the real one than the gap without."], "caution": "Some of these results are doubtful; see the notes after them.", "structure": {"cell": {"a": 5.271, "c": 10.139}, "sites": [["Bi", "2b", 0, 0, 0], ["Ni", "2c", "1/3", "2/3", 0.25], ["Pu", "2d", "2/3", "1/3", 0.25], ["O", "12i", 0.0082, 0.36, 0.6393]], "relaxed_in": "r²SCAN+U (U = 2.4 eV on Ni and 1 eV on Pu)", "starting_structure": "a calculated one from the Alexandria database"}, "values": {"magnetic_order": "antiferromagnetic", "kind_of_order_is_decided_in_this_method": true, "net_moment_μB_per_formula_unit": 0.0, "site_moments_μB": {"Ni": [1.67, -1.67], "Pu": [1.31, -1.31], "O": [0.12, -0.12]}, "with_spin_orbit": {"sizes_of_spin_moments_μB": {"Ni": 1.67, "Pu": 1.19}}, "without_it_on_the_same_k_points": {"sizes_of_spin_moments_μB": {"Ni": 1.67, "Pu": 1.31}}, "list_of_orders": [{"order": "the ground state's order (spins opposed in all of the Ni–Pu pairs at 3.05 Å and none at 5.06 Å)", "energy_meV_per_magnetic_atom": -11.1}, {"order": "spins opposed in all of the Ni–Pu pairs at 3.05 Å and half at 5.06 Å", "energy_meV_per_magnetic_atom": -9.5}, {"order": "Ni opposed to Pu (spins opposed in all of the Ni–Pu pairs at 3.05 Å and all at 5.06 Å)", "energy_meV_per_magnetic_atom": -7.9}, {"order": "spins opposed in 2/3 of the Ni–Pu pairs at 3.05 Å and all at 5.06 Å", "energy_meV_per_magnetic_atom": -6.9}, {"order": "parallel spins", "energy_meV_per_magnetic_atom": 0}]}, "ground_state": {"method": "r²SCAN+U", "program": "dft", "energy_above_hull_meV_per_atom": 114}, "notes_on_the_results": {"notes": ["By their coarse meshes of k-points, the list's energies can be several meV off.", "Spins are opposed in all of the Ni–Pu pairs at 3.04 Å. The spins form alternating (100) layers, 1.5 to 3.0 Å apart.", "This is the lowest state found from 15 collinear starts. The list's distances and energies, per Ni or Pu atom, are from rougher runs with fewer k-points, on the structure relaxed from parallel spins. With the two compared states relaxed and with the full k-points, this state lies 11.4 meV per Ni or Pu atom below parallel spins. The list leaves out further states, from −6.6 up.", "The electrons with a U may settle in several states, and this is the lowest that a search found in this cell."]}}